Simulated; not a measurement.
{"formula": "C9H5N3", "space_group": "P2_1/c", "property": "point defect", "of": {"defect": "S on N's site", "site": ["N", "4e", 0.3769, 0.6653, 0.7168]}, "method": {"name": "HSE06 supercell at one k-point, with the atoms held where r²SCAN+rVV10 left them after a search in PBEsol, and corrected for its size", "program": "VASP 6.6.1, with our DFT code for the band gap and the permittivities, and pydefect 0.10.1 for the correction"}, "notes": ["Only the nearest neighbours are listed, so longer bonds may be left out.", "The remaining notes are on the crystal's structure and ground state.", "In a crystal of molecules, the gap in r²SCAN+rVV10 was typically 35 to 45% narrower than by G₀W₀ in our tests."], "caution": "Some of these results are doubtful; see the notes after them.", "structure": {"cell": {"a": 3.74, "b": 18.731, "c": 10.029, "beta": 92.03}, "sites": [["C", "4e", 0.0531, 0.1709, 0.4206], ["C", "4e", 0.1231, 0.1057, 0.4776], ["C", "4e", 0.1654, 0.2346, 0.4849], ["C", "4e", 0.3147, 0.1023, 0.6015], ["C", "4e", 0.3136, 0.6026, 0.6631], ["C", "4e", 0.3532, 0.233, 0.6048], ["C", "4e", 0.3509, 0.028, 0.1642], ["C", "4e", 0.4341, 0.167, 0.6653], ["C", "4e", 0.4354, 0.5389, 0.7265], ["H", "4e", 0.0303, 0.0564, 0.4315], ["H", "4e", 0.0947, 0.6743, 0.1741], ["H", "4e", 0.0989, 0.215, 0.9379], ["H", "4e", 0.1634, 0.6002, 0.5685], ["H", "4e", 0.4412, 0.2183, 0.1543], ["N", "4e", 0.2703, 0.0805, 0.1102], ["N", "4e", 0.3769, 0.6653, 0.7168], ["N", "4e", 0.3819, 0.0381, 0.6582]], "relaxed_in": "r²SCAN+rVV10", "starting_structure": "a measured one from the Crystallography Open Database"}, "values": {"host_band_gap_eV": 3.13, "stable_charges": [1, 0], "transition_levels": [{"charges": "+1/0", "above_valence_band_eV": 1.17, "below_conduction_band_eV": 1.95}]}, "ground_state": {"method": "r²SCAN+rVV10", "program": "our DFT code", "energy_above_hull_meV_per_atom": 285, "magnetic_order": "none"}, "notes_on_the_results": {"notes": ["Charges from +1 to −1 were calculated, in a supercell of 204 atoms whose images lie 10.8 Å apart. There, at one mean-value k-point, away from Γ, VASP relaxed twelve defect structures with PBEsol, and then, with r²SCAN+rVV10, the best at each charge that the defect held. A relaxation stops, often at its first step in the second functional, once it is predicted to gain under 4 meV more in the first or 8 meV in the second, and that gain is counted. One that runs out of steps may have up to 50 meV left. The size correction (after Kumagai and Oba) uses a static permittivity of 2.7 to 4.3 by axis. Of three sites it is on the one that is lowest at a charge of +1, by 0.20 and 0.41 eV in PBEsol. Its other charges were started only there, and on another site its levels may differ.", "VASP then ran HSE06 on three of the defect's structures and on the perfect cell, with the atoms held. Those are the states that were stable in r²SCAN or might become so, and the hybrid hasn't tested any other charge. The valence-band top is the perfect cell's highest level, moved by r²SCAN's step from its k-point to the true top, and the gap of 3.1 eV is HSE06's by our DFT code.", "As the Fermi level rises through the gap, the defect's charge goes from +1 to 0. (+1/0) lies 1.17 eV above the valence-band top and 1.95 eV below the conduction-band bottom. No negative state was found to be stable in the gap (though the crossing (0/−1) lies only 0.32 eV inside the conduction band).", "Counting from the valence-band top, the study from r²SCAN+rVV10's energies, in the same gap, has (+1/0) at 1.14 eV; (0/−1) at 3.03 eV.", "At a charge of +1, it has 2 C at 1.65 to 1.70 Å, where N had 2 C at 1.31 to 1.36 Å, and lies 0.4 Å off the site. At a charge of 0, with one unpaired electron and 61% of the atoms' spin on one N, one S and one C, it has 2 C at 1.69 to 1.73 Å, where N had 2 C at 1.31 to 1.36 Å, and lies 0.3 Å off the site.", "HSE06 often makes so wide a gap too narrow, by a few tenths of an eV or, in the widest, by over 2 eV, so levels may lie further from one edge or both than is given, and one just inside the true gap may be missed."], "on_the_method": {"known_error": "Twenty donors' levels were 0.13 eV from measured ones on average, but the eight deeper than 0.1 eV were 0.3 off and the worst 1.2."}}, "run_times": {"this_property": ["Our DFT code, r²SCAN single point, 2 runs (68 atoms): 14 s (16 k-points) and 38 s (54 k-points) on 16 vCPUs (Intel Xeon).", "Our DFT code, r²SCAN single point with band energies, 3 runs (68 atoms): from 13 s (28 k-points, bands at 4 k-points) to 19 s (16 k-points, bands at 12 k-points) on 16 vCPUs, summing to 49 s.", "Our DFT code, HSE06 single point with band energies (68 atoms, 12 k-points, bands at 2 k-points): 5.1 min on 32 vCPUs (Intel Xeon).", "Our DFT code, r²SCAN DFPT Γ-point phonons, permittivity and Born charges with their ground state (68 atoms, 20 k-points, further k-points of its own for the field's response): 2.5 min on 16 vCPUs (AMD EPYC).", "pydefect, finite-size charge corrections, 14 runs: 2 to 4 s each on 4 vCPUs, summing to 44 s.", "Its runs, timed or not, include those on the perfect crystal, and the semilocal search for the defect's structures."]}}